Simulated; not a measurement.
{"formula": "ZrCoAl4", "space_group": "Pmma", "property": "plasma frequency and Fermi velocity", "method": {"name": "r²SCAN", "program": "The DFT code and BoltzTraP2 26.3.1", "known_error": "In our tests on 28 metals, its plasma frequencies missed the measured ones by 13% in the median and were mostly too high, most of all in the magnets Fe and FeSn, at 1.7 and 2.6 times the measured."}, "notes": ["BoltzTraP2 interpolated the bands from 1232 irreducible k-points. The sums over the Fermi surface are at 300 K, without spin–orbit coupling. The plasma frequency is Drude's, unscreened. All electrons are taken to have one mean free path λ, which isn't calculated. Correlations that make electrons heavier are left out.", "The remaining notes are on the crystal's structure and ground state.", "r²SCAN puts the magnetic metals Cr, Fe and Co too low in energy beside many of their compounds, so one that has been made can seem unstable, most of all where that element is among its competing phases."], "caution": "The crystal's structure or ground state is in some doubt; see the notes after the results.", "values": {"plasma_frequency_eV": 3.02, "rms_fermi_velocity_1e5_m_per_s": 2.99, "resistivity_times_mean_free_path_1e-16_ohm_m2": 17.4, "lowest_plasma_frequency_eV": 2.14, "highest_plasma_frequency_eV": 3.64, "resistivity_times_mean_free_path_along_best_axis_1e-16_ohm_m2": 12.2, "resistivity_times_mean_free_path_along_worst_axis_1e-16_ohm_m2": 35.0}, "structure": {"cell": {"a": 7.49, "b": 3.857, "c": 6.519}, "sites": [["Zr", "2e", 0.25, 0, 0.3755], ["Co", "2e", 0.25, 0, 0.8052], ["Al", "2a", 0, 0, 0], ["Al", "2f", 0.25, 0.5, 0.0448], ["Al", "4j", 0.0689, 0.5, 0.6823]], "relaxed_in": "r²SCAN", "starting_structure": "a calculated one from the Alexandria database"}, "ground_state": {"method": "r²SCAN", "program": "dft", "energy_above_hull_meV_per_atom": 110, "magnetic_order": "none", "kind_of_order_is_decided_in_this_method": false}, "notes_on_the_results": {"notes": ["The plasma frequency is 3.64 eV along a, 3.10 along b and 2.14 along c, with a root mean square of 3.02. On their own k-mesh, these sums have 0.61 states per eV and atom at the Fermi level.", "The resistivity times λ is 12.2 × 10⁻¹⁶ Ω m² along a, 16.1 along b and 35.0 along c, with a harmonic mean of 17.4.", "The remaining notes are on the crystal's structure and ground state.", "The magnetic order is undecided, since the lowest states are too close to rank with confidence."]}, "run_times": {"this_property": ["r²SCAN single point with band energies, 7 runs (12 atoms, 240 k-points): from 7 s (bands at 184 k-points) to 13 s (bands at 1,232 k-points) on 16 vCPUs, summing to 71 s.", "BoltzTraP2, band interpolation and Boltzmann transport, 4 runs (12 atoms, 8 bands): from 4 s (84 irreducible k-points) to 11 s (1,232 irreducible k-points) on 4 vCPUs (AMD EPYC), summing to 24 s.", "Together these used 21 vCPU-minutes."]}}